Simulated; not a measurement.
{"formula": "CuCrP2Se6", "space_group": "C2", "property": "band gap", "method": {"name": "HSE06, without phonons or spin–orbit coupling", "program": "dft", "known_error": "In our tests on 44 magnetic insulators of 3d metals, HSE06 missed the measured gap, mostly an edge of absorption, by 0.7 eV on average, and was usually too wide."}, "notes": ["The least direct gap is taken within one spin.", "HSE06's band edges were sought on its k-mesh, at points where the ground state's bands lie at or near their edges, and where its own levels pointed to a narrower gap. So a place that symmetry doesn't fix is usually taken from those bands, and is only rough.", "HSE06 can open a false gap in a magnetic chalcogenide, pnictide or intermetallic compound of V, Cr, Fe, Co or Ni that is really a metal, or make a real gap far too wide: in one of our tests three times the measured one.", "Coordinates of k are in the reciprocal axes of the conventional cell.", "The remaining notes are on the crystal's structure and ground state.", "r²SCAN+rVV10 can choose the wrong magnetic order, or give one to a crystal that really has none."], "caution": "The crystal's structure or ground state is in some doubt; see the notes after the results.", "structure": {"cell": {"a": 6.205, "b": 10.751, "c": 6.946, "beta": 106.89}, "sites": [["Cu", "2a", 0, 0, 0], ["Cr", "2a", 0, 0.6597, 0], ["P", "4c", 0.0536, 0.3269, 0.1654], ["Se", "4c", 0.2347, 0.8205, 0.2441], ["Se", "4c", 0.2422, 0.502, 0.246], ["Se", "4c", 0.2383, 0.658, 0.7549]], "relaxed_in": "r²SCAN+rVV10", "starting_structure": "a calculated one from the Materials Project"}, "values": {"band_gap_eV": 1.37, "gap_type": "indirect", "valence_top_at": "near k = (0.57, 0, −0.68)", "conduction_bottom_at": "near k = (0, 0.65, 0.49)", "least_direct_gap_eV": 1.58, "least_direct_gap_at": "near k = (0.35, 0.01, −0.35)"}, "ground_state": {"method": "r²SCAN+rVV10", "program": "dft", "energy_above_hull_meV_per_atom": 0, "band_gap_eV": 0.63, "magnetic_order": "ferromagnetic", "kind_of_order_is_decided_in_this_method": false}, "notes_on_the_results": {"notes": ["Both edges belong to the majority spin.", "The remaining notes are on the crystal's structure and ground state.", "The magnetic order is undecided, since the lowest states are too close to rank with confidence.", "The gap depends on the order: in r²SCAN+rVV10 and on the same k-points, another state, with opposed spins and no net moment, has a gap that is 0.18 eV wider."]}, "run_times": {"this_property": ["HSE06 single point with band energies (10 atoms, 36 k-points, bands at 11 k-points, spin-polarised): 1.8 min on 16 vCPUs (AMD EPYC)."]}}